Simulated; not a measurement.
{"formula": "La2Pd2SiAs", "space_group": "P-6m2", "property": "electric field gradients and quadrupole couplings", "method": {"name": "r²SCAN", "program": "dft", "known_error": "In our tests on 74 crystals, 83 quadrupole couplings of various elements lay typically 10% from the measured ones, and within 25% four times in five, though small ones can be far off."}, "notes": ["The gradients are for atoms at rest. Vzz is the tensor's principal value of largest size. A coupling is the size of eQVzz/h, for the isotope's tabulated quadrupole moment Q (Stone, IAEA, INDC(NDS)-0833, 2021). A site's number counts its element's sites in the structure's order."], "caution": "Some of these results are doubtful; see the notes after them.", "structure": {"cell": {"a": 4.327, "c": 8.349}, "sites": [["La", "2g", 0, 0, 0.2504], ["Pd", "1c", "1/3", "2/3", 0], ["Pd", "1f", "2/3", "1/3", 0.5], ["Si", "1d", "1/3", "2/3", 0.5], ["As", "1e", "2/3", "1/3", 0]], "relaxed_in": "r²SCAN", "starting_structure": "a calculated one from the Open Quantum Materials Database"}, "values": {"sites": {"La": {"Vzz_1e21_V_per_m2": -3.69, "asymmetry": 0.0, "isotope": "139La", "quadrupole_coupling_size_MHz": 18.4, "highest_NQR_line_MHz": 3.94}, "Pd1": {"Vzz_1e21_V_per_m2": null}, "Pd2": {"Vzz_1e21_V_per_m2": null}, "Si": {"Vzz_1e21_V_per_m2": -1.37, "asymmetry": 0.0}, "As": {"Vzz_1e21_V_per_m2": -9.23, "asymmetry": 0.0, "Vzz_axis": "along c", "isotope": "75As", "quadrupole_coupling_size_MHz": 69.4, "highest_NQR_line_MHz": 34.7}}}, "ground_state": {"method": "r²SCAN", "program": "dft", "energy_above_hull_meV_per_atom": 68, "magnetic_order": "none"}, "notes_on_the_results": {"notes": ["In 10²¹ V/m², Vzz comes out as +14.4 (asymmetry 0.00) at Pd1 and +12.5 (asymmetry 0.00) at Pd2. That isn't given as a value, since it's what is left of large parts that cancel, on which our codes have disagreed.", "By Löwdin's projections, As's p orbital along the axis of Vzz holds 1.40 electrons, and the two across it 1.26 each on average. These counts move charge from anions to cations, so they compare only between sites with like neighbours, and to about 0.03 electron. In our tests an imbalance of under 0.2 electron followed the gradient poorly.", "At La and Si, a coarser mesh of k-points may change the gradient by up to a quarter, or by 0.04 × 10²¹ V/m² where it is small."]}, "run_times": {"this_property": ["r²SCAN single point with electric field gradients (6 atoms, 3,610 k-points): 15 s on 16 vCPUs (AMD EPYC).", "r²SCAN single point with electric field gradients (6 atoms, 1,800 k-points): 33 s on 4 vCPUs (AMD EPYC).", "r²SCAN single point (6 atoms, 864 k-points): 23 s on 4 vCPUs (AMD EPYC).", "Together these used 7.7 vCPU-minutes."]}}